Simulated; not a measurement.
{"formula": "CrGeS3", "space_group": "P2_1/m", "property": "lattice thermal conductivity", "of": {"temperature_K": 600}, "method": {"name": "the phonons' Boltzmann equation with three-phonon, four-phonon and isotope scattering but none by spins, and wave-like tunnelling between branches, on forces from r²SCAN+rVV10", "program": "The DFT code, phono3py 4.13 and FourPhonon 1.3, with our own scripts for the force constants", "known_error": "In our test of r²SCAN+rVV10 near 300 K on 14 crystals of layers or chains, and none of molecules, it was typically a factor of 1.4 from the measured value, and mostly too high. None of those was a metal or a magnet, or held hydrogen."}, "notes": ["The crystal is taken as perfectly ordered, and any mixing of its elements on one kind of site, as in a solid solution, would usually lower the conductivity, and greatly if their masses differ widely.", "The conductivity is a mean over directions, for the perfect lattice as it is at 0 K, whether or not that survives to this temperature.", "The force constants were fitted to the forces in 70 randomly displaced supercells, without the long-range forces of Born charges, for which the crystal's gap in r²SCAN+rVV10 is too narrow.", "Across weak bonds the value is the least sure: in three layered crystals, other random supercells moved it by 11 to 24%, and the ratio of the best direction to the worst by up to 37%.", "The forces are those of the antiferromagnetic state that was calculated, at 0 K. Heat that the spins carry is left out, and so is their scattering of phonons. That scattering would lower the lattice's part, above all where the spins are disordered. In our test at 300 K, MnF₂, MnO and MnTe, and NiO and Fe₂O₃ with a U, came out at 0.7 to 1.4 times their measured conductivities, but Cr₂O₃ at 3.4 times.", "The strongest bonds set the cubic forces' share, which says little of a loosely held atom.", "The carriers' medians are weighted by the heat that each mode carries, and that of the free path needn't be the product of the other two. These medians follow whichever modes still carry the heat, so more scattering can raise them.", "The carriers' speed along a direction is only its part that way, and the figures that name no direction are of the mean.", "Branches are counted from the lowest at each wavevector.", "The phonons' mesh has 945 wavevectors, and a listed mode's share of the heat is that of all its equivalent wavevectors together. The modes nearest Γ also stand for the longer waves that the mesh misses, so their shares, and those of the lowest frequencies, depend on the mesh. The four-phonon rates are sampled at random, so the lifetime and share of a mode that is scattered mostly that way can be far off.", "Tunnelling between branches is in the conductivity, and is left out of the shares of the heat and of the medians.", "An element's sites are numbered in the order in which the structure lists them.", "The heat capacity and the diffusivity too are the vibrations' alone.", "Wavevectors q are in the reciprocal axes of the conventional cell.", "The remaining notes are on the crystal's structure and ground state.", "r²SCAN+rVV10 can choose the wrong magnetic order, or give one to a crystal that really has none."], "caution": "The crystal's structure or ground state is in some doubt; see the notes after the results.", "structure": {"cell": {"a": 6.154, "b": 3.502, "c": 8.703, "beta": 91.22}, "sites": [["Cr", "2e", 0.0748, 0.25, 0.1621], ["Ge", "2e", 0.4291, 0.25, 0.7968], ["S", "2e", 0.081, 0.25, 0.6901], ["S", "2e", 0.3929, 0.25, 0.3286], ["S", "2e", 0.7599, 0.25, 0.99]], "relaxed_in": "r²SCAN+rVV10", "starting_structure": "a calculated one from the Alexandria database"}, "values": {"conductivity_W_per_m_K": 3.8, "conductivity_by_axis_W_per_m_K": {"a": 4.2, "b": 6.3, "c": 0.69}, "isotopically_pure_conductivity_W_per_m_K": 3.8, "conductivity_in_100_nm_grains_W_per_m_K": 3.0, "conductivity_by_axis_within_one_100_nm_grain_W_per_m_K": {"a": 3.2, "b": 5.2, "c": 0.41}, "frequency_below_which_heat_is_carried_in_100_nm_grains_cm-1": {"50%": 78, "90%": 169}, "percent_of_heat_by_the_lowest_three_branches_in_100_nm_grains": 53, "lattice_thermal_diffusivity_mm2_per_s": 1.7, "isochoric_heat_capacity_MJ_per_m3_K": 2.15, "heat_carriers": {"median_free_path_nm": 17, "median_speed_km_per_s": 2.9, "median_lifetime_ps": 4.6, "percent_of_heat_capacity_that_carries_half_the_heat": 1.7}, "heat_carriers_along_the_best_direction": {"median_speed_km_per_s": 2.6, "median_lifetime_ps": 3.7, "percent_of_heat_capacity_that_carries_half_the_heat": 2.1}, "heat_carriers_along_the_worst_direction": {"median_speed_km_per_s": 1.7, "median_lifetime_ps": 24, "percent_of_heat_capacity_that_carries_half_the_heat": 0.05}, "frequency_below_which_heat_is_carried_cm-1": {"50%": 71, "90%": 152}, "percent_of_heat_by_frequency_cm-1": {"0 to 20": 6, "20 to 40": 22, "40 to 60": 18, "60 to 80": 13, "80 to 100": 11, "100 to 120": 9, "120 to 140": 6, "140 to 160": 6, "160 to 180": 2, "180 to 200": 2, "over 200": 4}, "percent_of_heat_by_branch": {"1": 17, "2": 23, "3": 20, "4": 13, "5": 5, "6": 2, "7 to 30": 20}, "modes_that_carry_the_most_heat": [{"branch": 3, "at": "q = (0, 1/15, 1/7)", "equivalent_wavevectors": 4, "frequency_cm-1": 40, "speed_km_per_s": 5.7, "lifetime_ps": 19, "percent_of_heat": 2.6}, {"branch": 3, "at": "q = (0, 1/15, 0)", "equivalent_wavevectors": 2, "frequency_cm-1": 38, "speed_km_per_s": 5.9, "lifetime_ps": 20, "percent_of_heat": 1.9}, {"branch": 3, "at": "q = (0, 0, 1/7)", "equivalent_wavevectors": 2, "frequency_cm-1": 18, "speed_km_per_s": 3.1, "lifetime_ps": 63, "percent_of_heat": 1.4}, {"branch": 2, "at": "q = (0, 1/15, 1/7)", "equivalent_wavevectors": 4, "frequency_cm-1": 26, "speed_km_per_s": 3.5, "lifetime_ps": 22, "percent_of_heat": 1.2}, {"branch": 3, "at": "q = (0, 1/15, 2/7)", "equivalent_wavevectors": 4, "frequency_cm-1": 42, "speed_km_per_s": 5.0, "lifetime_ps": 14, "percent_of_heat": 1.1}, {"branch": 2, "at": "q = (1/9, 0, 0)", "equivalent_wavevectors": 2, "frequency_cm-1": 23, "speed_km_per_s": 3.8, "lifetime_ps": 30, "percent_of_heat": 1.1}, {"branch": 2, "at": "q = (1/9, 1/15, 0)", "equivalent_wavevectors": 4, "frequency_cm-1": 35, "speed_km_per_s": 3.9, "lifetime_ps": 16, "percent_of_heat": 1.1}, {"branch": 2, "at": "q = (0, 1/15, 0)", "equivalent_wavevectors": 2, "frequency_cm-1": 24, "speed_km_per_s": 3.8, "lifetime_ps": 27, "percent_of_heat": 1.1}], "heat_capacity_weighted_anharmonic_linewidth_percent_of_frequency": 2.1, "cubic_forces_at_classical_thermal_displacements_percent_of_harmonic": 24, "four_phonon_percent_of_heat_carrying_phonons_scattering": 20, "tunnelling_percent_of_conductivity": 5}, "ground_state": {"method": "r²SCAN+rVV10", "program": "dft", "energy_above_hull_meV_per_atom": 46, "magnetic_order": "antiferromagnetic"}, "notes_on_the_results": {"notes": ["The conductivity would be 31% higher without four-phonon scattering, and 5% lower in the relaxation-time approximation.", "Our own correction for the longest sound waves, which phono3py's mesh samples poorly, gives 9% of the conductivity.", "The grains' walls are taken to scatter every phonon. The conductivity in grains includes 0.18 W/(m K) of tunnelling, which was calculated again with the walls' scattering added to the modes' widths. The values by axis within one grain include tunnelling.", "Tunnelling isn't calculated again for the mean values without four-phonon scattering and with one isotope of each element, but is held at 0.18 W/(m K).", "By the fitted force constants, the lowest optical mode at Γ is 44 cm⁻¹, moving the atoms mostly along b, with 67% of its kinetic energy on Ge and 27% on S (18% on S2); and the lowest mode of the waves that double the cell, at q = (0, 0, 1/2), is 20 cm⁻¹, moving the atoms mostly along b, with 43% of its kinetic energy on S (15% on S3 and 15% on S1), 33% on Ge and 24% on Cr. Under 40 cm⁻¹ the fit can be off by tens of cm⁻¹, and can hide a weak instability. A mode can be low because its atoms are heavy, so these shares needn't show which atom is held most loosely.", "A separate calculation of its harmonic spectrum, by frozen waves, found no imaginary mode at its own wavevectors.", "The remaining notes are on the crystal's structure and ground state.", "Another structure of this formula, one built by analogy with a form of CrGeTe₃, in space group R-3, lies 17 meV per atom below the crystal.", "Against the structure on which the magnetic orders were first compared, the lowest one's relaxation strains the crystal by up to 1.3% and shifts atoms by up to 0.08 Å.", "Calculated moments can open a gap as narrow as this crystal's in one that is really a metal, as r²SCAN's do in TaSe₂, though a real gap may also be wider."]}, "run_times": {"this_property": ["Drawing of randomly displaced supercells: 2 s on 4 vCPUs (AMD EPYC).", "r²SCAN+rVV10 single point, 74 runs (spin-polarised): from 43 s (60 atoms, 24 k-points) to 6.8 min (100 atoms, 16 k-points) on 16 vCPUs, summing to 3.4 h.", "phono3py and FourPhonon, phonon Boltzmann transport with three-phonon scattering and randomly sampled four-phonon processes, after a fit of force constants to given forces (10 atoms, 945 three-phonon q-points): 6.4 min on 16 vCPUs (AMD EPYC).", "Together these used 55 vCPU-hours."]}}